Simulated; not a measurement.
{"formula": "Li2Cr2PaO7", "space_group": "Cm", "property": "band gap", "method": {"name": "HSE06, without phonons or spin–orbit coupling, but for the values that name the coupling", "program": "dft", "known_error": "In our tests on 44 magnetic insulators of 3d metals, HSE06 missed the measured gap, mostly an edge of absorption, by 0.7 eV on average, and was usually too wide."}, "notes": ["The least direct gap is taken within one spin.", "HSE06 can hold up moments and open a false gap in a compound that is really a metal, as many with one d electron or a mixed valence are.", "That is with the moments along c, and is only an estimate, since a magnet's band edges may be other states in the two methods.", "Coordinates of k are in the reciprocal axes of the conventional cell.", "The remaining notes are on the crystal's structure and ground state.", "Few compounds of Pa have been made, so a missing competing phase is likelier than usual.", "r²SCAN+U can choose the wrong magnetic order, or give one to a crystal that really has none.", "With a U, an order of the d orbitals can distort a crystal far more than it really does."], "caution": "The crystal's structure or ground state is in some doubt; see the notes after the results.", "values": {"band_gap_eV": 1.64, "gap_type": "indirect", "valence_top_at": "zone-boundary point k = (1, 0, 0)", "conduction_bottom_at": "zone-boundary point k = (0, 0, 0.5)", "least_direct_gap_eV": 1.76, "least_direct_gap_at": "zone-boundary point k = (1, 0, 0)", "band_gap_with_spin_orbit_eV": 1.64, "sizes_of_the_largest_moments_within_atomic_spheres_μB": {"Cr": 2.37}}, "structure": {"cell": {"a": 9.89, "b": 3.803, "c": 6.998, "beta": 95.23}, "sites": [["Li", "2a", 0, 0, 0], ["Li", "2a", 0.0465, 0, 0.4979], ["Cr", "2a", 0.3332, 0, 0.7001], ["Cr", "2a", 0.6367, 0, 0.8251], ["Pa", "2a", 0.318, 0, 0.1931], ["O", "2a", 0.1602, 0, 0.8436], ["O", "2a", 0.2359, 0, 0.4451], ["O", "2a", 0.4441, 0, 0.9497], ["O", "2a", 0.511, 0, 0.6094], ["O", "2a", 0.6952, 0, 0.0922], ["O", "2a", 0.8003, 0, 0.7253], ["O", "2a", 0.9365, 0, 0.255]], "relaxed_in": "r²SCAN+U (U = 1 eV on Cr)", "starting_structure": "a calculated one from the Alexandria database"}, "ground_state": {"method": "r²SCAN+U", "program": "dft", "energy_above_hull_meV_per_atom": 122, "band_gap_eV": 0.22, "band_gap_with_spin_orbit_eV": 0.22, "magnetic_order": "ferromagnetic", "kind_of_order_is_decided_in_this_method": false}, "notes_on_the_results": {"notes": ["Both edges belong to the majority spin.", "Spin–orbit coupling doesn't change the gap in r²SCAN+U on this structure, and so is taken not to change HSE06's.", "The coupling changes the ground state's gap by at most a third, and on average narrows its direct gaps by under a third of the least one, so the bands are taken not to be inverted by it.", "The remaining notes are on the crystal's structure and ground state.", "The crystal's relaxation moved far from the starting structure.", "The crystal's relaxation began in space group Imm2 with 12 atoms in the primitive cell, and didn't keep that symmetry.", "The magnetic order is undecided, since no other order was obtained on this structure."]}, "run_times": {"this_property": ["HSE06 single point with band energies, 2 runs (12 atoms, 64 k-points, spin-polarised): 3.5 min (bands at 3 k-points) and 5.3 min (bands at 7 k-points) on 16 vCPUs (Intel Xeon)."]}}